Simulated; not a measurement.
{"formula": "CH3LaO7S", "space_group": "P4_3", "property": "infrared spectrum", "method": {"name": "r²SCAN+rVV10, from the harmonic vibrations at Γ and the Born charges, with the response to a field in r²SCAN", "program": "dft", "known_error": "In our tests of r²SCAN on 200 measured infrared and Raman lines of 41 crystals, half of the frequencies were within 1.6% and nine in ten within 7%, soft ones worst, but no intensity was compared with a measurement."}, "notes": ["By symmetry, the optical modes are 39B, seen in Raman spectra alone; and 38A + 38E, seen in both Raman and infrared spectra.", "Only a few kinds of bond are examined in naming a mode's motion, so it may also stretch others.", "The lines are at their harmonic, transverse frequencies. Stability away from Γ wasn't calculated. Intensities are areas, averaged over directions and for a mole of the formula as it's written. A relative one has the largest as 100, and is null where symmetry forbids the line. Brackets give the direction of the field that is absorbed. Only the main shares of the kinetic energy are given.", "Harmonic stretches of bonds to H lie several per cent above the real ones.", "The remaining notes are on the crystal's structure and ground state.", "The gap in r²SCAN+rVV10 is typically 20 to 30% too narrow, by our tests."], "caution": "Some of these results are doubtful; see the notes after them.", "values": {"infrared_active_lines": 76, "strongest_line_cm-1": 3469, "its_intensity_km_per_mol": 1270, "total_intensity_km_per_mol": 9416, "highest_polar_longitudinal_frequency_cm-1": 3663, "lines": [{"frequency_cm-1": 43, "symmetry": "A (∥ c)", "relative_intensity": 0, "raman_active": true, "kinetic_energy": "La 48%, O 46%"}, {"frequency_cm-1": 44, "symmetry": "B", "relative_intensity": null, "raman_active": true, "kinetic_energy": "La 64%, O 31%"}, {"frequency_cm-1": 58, "symmetry": "E (⊥ c)", "relative_intensity": 1, "raman_active": true, "kinetic_energy": "O 51%, La 39%"}, {"frequency_cm-1": 59, "symmetry": "A (∥ c)", "relative_intensity": 0, "raman_active": true, "kinetic_energy": "O 54%, C 29%", "motion": "shifts HCO₂ groups"}, {"frequency_cm-1": 71, "symmetry": "B", "relative_intensity": null, "raman_active": true, "kinetic_energy": "La 56%, O 34%"}, {"frequency_cm-1": 81, "symmetry": "A (∥ c)", "relative_intensity": 0, "raman_active": true, "kinetic_energy": "La 54%, O 29%"}, {"frequency_cm-1": 84, "symmetry": "B", "relative_intensity": null, "raman_active": true, "kinetic_energy": "O 84%"}, {"frequency_cm-1": 90, "symmetry": "E (⊥ c)", "relative_intensity": 0, "raman_active": true, "kinetic_energy": "O 54%, La 19%, C 18%"}, {"frequency_cm-1": 95, "symmetry": "A (∥ c)", "relative_intensity": 0, "raman_active": true, "kinetic_energy": "O 49%, La 19%, C 15%"}, {"frequency_cm-1": 97, "symmetry": "B", "relative_intensity": null, "raman_active": true, "kinetic_energy": "O 69%, S 26%", "motion": "shifts SO₄ groups"}, {"frequency_cm-1": 100, "symmetry": "E (⊥ c)", "relative_intensity": 0, "raman_active": true, "kinetic_energy": "O 58%, La 28%"}, {"frequency_cm-1": 109, "symmetry": "E (⊥ c)", "relative_intensity": 0, "raman_active": true, "kinetic_energy": "O 53%, La 26%"}, {"frequency_cm-1": 113, "symmetry": "B", "relative_intensity": null, "raman_active": true, "kinetic_energy": "La 63%, O 25%"}, {"frequency_cm-1": 119, "symmetry": "A (∥ c)", "relative_intensity": 0, "raman_active": true, "kinetic_energy": "O 82%"}, {"frequency_cm-1": 125, "symmetry": "E (⊥ c)", "relative_intensity": 6, "raman_active": true, "kinetic_energy": "O 62%, La 22%"}, {"frequency_cm-1": 128, "symmetry": "B", "relative_intensity": null, "raman_active": true, "kinetic_energy": "O 76%"}, {"frequency_cm-1": 133, "symmetry": "A (∥ c)", "relative_intensity": 0, "raman_active": true, "kinetic_energy": "O 60%, La 22%"}, {"frequency_cm-1": 134, "symmetry": "E (⊥ c)", "relative_intensity": 3, "raman_active": true, "kinetic_energy": "O 61%"}, {"frequency_cm-1": 138, "symmetry": "B", "relative_intensity": null, "raman_active": true, "kinetic_energy": "O 51%, La 23%, C 17%"}, {"frequency_cm-1": 138, "symmetry": "A (∥ c)", "relative_intensity": 5, "raman_active": true, "kinetic_energy": "O 67%, La 27%"}, {"frequency_cm-1": 150, "symmetry": "E (⊥ c)", "relative_intensity": 2, "raman_active": true, "kinetic_energy": "O 57%, La 32%"}, {"frequency_cm-1": 152, "symmetry": "B", "relative_intensity": null, "raman_active": true, "kinetic_energy": "O 61%"}, {"frequency_cm-1": 159, "symmetry": "E (⊥ c)", "relative_intensity": 3, "raman_active": true, "kinetic_energy": "O 71%, La 16%"}, {"frequency_cm-1": 162, "symmetry": "A (∥ c)", "relative_intensity": 1, "raman_active": true, "kinetic_energy": "O 71%"}, {"frequency_cm-1": 164, "symmetry": "B", "relative_intensity": null, "raman_active": true, "kinetic_energy": "O 82%", "motion": "turns HCO₂ groups"}, {"frequency_cm-1": 171, "symmetry": "B", "relative_intensity": null, "raman_active": true, "kinetic_energy": "O 86%", "motion": "turns SO₄ groups"}, {"frequency_cm-1": 172, "symmetry": "A (∥ c)", "relative_intensity": 0, "raman_active": true, "kinetic_energy": "O 84%"}, {"frequency_cm-1": 173, "symmetry": "E (⊥ c)", "relative_intensity": 5, "raman_active": true, "kinetic_energy": "O 89%"}, {"frequency_cm-1": 181, "symmetry": "B", "relative_intensity": null, "raman_active": true, "kinetic_energy": "O 78%"}, {"frequency_cm-1": 187, "symmetry": "E (⊥ c)", "relative_intensity": 0, "raman_active": true, "kinetic_energy": "O 73%"}, {"frequency_cm-1": 188, "symmetry": "A (∥ c)", "relative_intensity": 4, "raman_active": true, "kinetic_energy": "O 81%"}, {"frequency_cm-1": 191, "symmetry": "A (∥ c)", "relative_intensity": 4, "raman_active": true, "kinetic_energy": "O 73%"}, {"frequency_cm-1": 201, "symmetry": "E (⊥ c)", "relative_intensity": 11, "raman_active": true, "kinetic_energy": "O 70%", "motion": "stretches La–O"}, {"frequency_cm-1": 205, "symmetry": "A (∥ c)", "relative_intensity": 2, "raman_active": true, "kinetic_energy": "O 75%, H 15%", "motion": "turns HCO₂ groups"}, {"frequency_cm-1": 207, "symmetry": "B", "relative_intensity": null, "raman_active": true, "kinetic_energy": "O 78%"}, {"frequency_cm-1": 209, "symmetry": "A (∥ c)", "relative_intensity": 7, "raman_active": true, "kinetic_energy": "O 68%, La 16%", "motion": "stretches La–O"}, {"frequency_cm-1": 215, "symmetry": "E (⊥ c)", "relative_intensity": 4, "raman_active": true, "kinetic_energy": "O 74%"}, {"frequency_cm-1": 219, "symmetry": "B", "relative_intensity": null, "raman_active": true, "kinetic_energy": "O 68%", "motion": "stretches La–O"}, {"frequency_cm-1": 223, "symmetry": "B", "relative_intensity": null, "raman_active": true, "kinetic_energy": "O 63%"}, {"frequency_cm-1": 227, "symmetry": "E (⊥ c)", "relative_intensity": 14, "raman_active": true, "kinetic_energy": "O 74%", "motion": "stretches La–O"}, {"frequency_cm-1": 229, "symmetry": "E (⊥ c)", "relative_intensity": 2, "raman_active": true, "kinetic_energy": "O 77%", "motion": "stretches La–O"}, {"frequency_cm-1": 230, "symmetry": "B", "relative_intensity": null, "raman_active": true, "kinetic_energy": "O 75%", "motion": "stretches La–O"}, {"frequency_cm-1": 230, "symmetry": "A (∥ c)", "relative_intensity": 0, "raman_active": true, "kinetic_energy": "O 77%", "motion": "shifts HCO₂ groups"}, {"frequency_cm-1": 250, "symmetry": "A (∥ c)", "relative_intensity": 0, "raman_active": true, "kinetic_energy": "O 80%", "motion": "turns HCO₂ groups"}, {"frequency_cm-1": 252, "symmetry": "B", "relative_intensity": null, "raman_active": true, "kinetic_energy": "O 79%", "motion": "turns HCO₂ groups"}, {"frequency_cm-1": 252, "symmetry": "E (⊥ c)", "relative_intensity": 7, "raman_active": true, "kinetic_energy": "O 78%"}, {"frequency_cm-1": 261, "symmetry": "A (∥ c)", "relative_intensity": 0, "raman_active": true, "kinetic_energy": "O 86%"}, {"frequency_cm-1": 261, "symmetry": "E (⊥ c)", "relative_intensity": 1, "raman_active": true, "kinetic_energy": "O 77%"}, {"frequency_cm-1": 264, "symmetry": "B", "relative_intensity": null, "raman_active": true, "kinetic_energy": "O 76%"}, {"frequency_cm-1": 341, "symmetry": "A (∥ c)", "relative_intensity": 0, "raman_active": true, "kinetic_energy": "O 79%, H 15%", "motion": "shifts H₂O groups"}, {"frequency_cm-1": 345, "symmetry": "B", "relative_intensity": null, "raman_active": true, "kinetic_energy": "O 81%", "motion": "shifts H₂O groups"}, {"frequency_cm-1": 347, "symmetry": "E (⊥ c)", "relative_intensity": 4, "raman_active": true, "kinetic_energy": "O 79%", "motion": "shifts H₂O groups"}, {"frequency_cm-1": 416, "symmetry": "A (∥ c)", "relative_intensity": 0, "raman_active": true, "kinetic_energy": "O 68%, H 29%", "motion": "bends SO₄ groups"}, {"frequency_cm-1": 428, "symmetry": "E (⊥ c)", "relative_intensity": 9, "raman_active": true, "kinetic_energy": "O 68%, H 30%", "motion": "bends SO₄ groups"}, {"frequency_cm-1": 436, "symmetry": "B", "relative_intensity": null, "raman_active": true, "kinetic_energy": "O 78%, H 21%", "motion": "bends SO₄ groups"}, {"frequency_cm-1": 437, "symmetry": "A (∥ c)", "relative_intensity": 0, "raman_active": true, "kinetic_energy": "H 50%, O 48%"}, {"frequency_cm-1": 449, "symmetry": "E (⊥ c)", "relative_intensity": 10, "raman_active": true, "kinetic_energy": "O 57%, H 41%"}, {"frequency_cm-1": 457, "symmetry": "B", "relative_intensity": null, "raman_active": true, "kinetic_energy": "O 71%, H 27%", "motion": "bends SO₄ groups"}, {"frequency_cm-1": 473, "symmetry": "A (∥ c)", "relative_intensity": 0, "raman_active": true, "kinetic_energy": "O 92%", "motion": "bends SO₄ groups"}, {"frequency_cm-1": 474, "symmetry": "E (⊥ c)", "relative_intensity": 3, "raman_active": true, "kinetic_energy": "O 84%, H 16%", "motion": "bends SO₄ groups"}, {"frequency_cm-1": 481, "symmetry": "B", "relative_intensity": null, "raman_active": true, "kinetic_energy": "O 60%, H 40%", "motion": "bends SO₄ groups"}, {"frequency_cm-1": 589, "symmetry": "A (∥ c)", "relative_intensity": 1, "raman_active": true, "kinetic_energy": "O 53%, H 31%, S 15%", "motion": "bends SO₄ groups"}, {"frequency_cm-1": 592, "symmetry": "E (⊥ c)", "relative_intensity": 4, "raman_active": true, "kinetic_energy": "O 53%, H 31%, S 16%", "motion": "bends SO₄ groups"}, {"frequency_cm-1": 602, "symmetry": "B", "relative_intensity": null, "raman_active": true, "kinetic_energy": "O 70%, S 23%", "motion": "bends SO₄ groups"}, {"frequency_cm-1": 602, "symmetry": "B", "relative_intensity": null, "raman_active": true, "kinetic_energy": "O 65%, S 20%", "motion": "bends SO₄ groups"}, {"frequency_cm-1": 607, "symmetry": "E (⊥ c)", "relative_intensity": 3, "raman_active": true, "kinetic_energy": "O 69%, S 22%", "motion": "bends SO₄ groups"}, {"frequency_cm-1": 611, "symmetry": "A (∥ c)", "relative_intensity": 2, "raman_active": true, "kinetic_energy": "O 70%, S 23%", "motion": "bends SO₄ groups"}, {"frequency_cm-1": 620, "symmetry": "A (∥ c)", "relative_intensity": 0, "raman_active": true, "kinetic_energy": "O 66%, S 21%", "motion": "bends SO₄ groups"}, {"frequency_cm-1": 621, "symmetry": "B", "relative_intensity": null, "raman_active": true, "kinetic_energy": "H 64%, O 28%", "motion": "turns H₂O groups"}, {"frequency_cm-1": 624, "symmetry": "E (⊥ c)", "relative_intensity": 5, "raman_active": true, "kinetic_energy": "O 48%, H 38%", "motion": "bends SO₄ groups"}, {"frequency_cm-1": 629, "symmetry": "A (∥ c)", "relative_intensity": 4, "raman_active": true, "kinetic_energy": "H 53%, O 37%"}, {"frequency_cm-1": 637, "symmetry": "E (⊥ c)", "relative_intensity": 4, "raman_active": true, "kinetic_energy": "O 58%, H 26%, S 16%", "motion": "bends SO₄ groups"}, {"frequency_cm-1": 642, "symmetry": "B", "relative_intensity": null, "raman_active": true, "kinetic_energy": "O 65%, S 18%, H 17%", "motion": "bends SO₄ groups"}, {"frequency_cm-1": 729, "symmetry": "A (∥ c)", "relative_intensity": 0, "raman_active": true, "kinetic_energy": "H 87%", "motion": "turns H₂O groups"}, {"frequency_cm-1": 741, "symmetry": "E (⊥ c)", "relative_intensity": 8, "raman_active": true, "kinetic_energy": "H 87%", "motion": "turns H₂O groups"}, {"frequency_cm-1": 751, "symmetry": "B", "relative_intensity": null, "raman_active": true, "kinetic_energy": "H 88%", "motion": "turns H₂O groups"}, {"frequency_cm-1": 804, "symmetry": "A (∥ c)", "relative_intensity": 6, "raman_active": true, "kinetic_energy": "O 74%, C 23%", "motion": "bends HCO₂ groups"}, {"frequency_cm-1": 811, "symmetry": "E (⊥ c)", "relative_intensity": 1, "raman_active": true, "kinetic_energy": "O 75%, C 22%", "motion": "bends HCO₂ groups"}, {"frequency_cm-1": 813, "symmetry": "B", "relative_intensity": null, "raman_active": true, "kinetic_energy": "O 75%, C 23%", "motion": "bends HCO₂ groups"}, {"frequency_cm-1": 1007, "symmetry": "B", "relative_intensity": null, "raman_active": true, "kinetic_energy": "O 96%", "motion": "stretches S–O symmetrically"}, {"frequency_cm-1": 1011, "symmetry": "E (⊥ c)", "relative_intensity": 3, "raman_active": true, "kinetic_energy": "O 96%", "motion": "stretches S–O symmetrically"}, {"frequency_cm-1": 1013, "symmetry": "A (∥ c)", "relative_intensity": 2, "raman_active": true, "kinetic_energy": "O 96%", "motion": "stretches S–O symmetrically"}, {"frequency_cm-1": 1063, "symmetry": "B", "relative_intensity": null, "raman_active": true, "kinetic_energy": "H 55%, C 37%", "motion": "bends HCO₂ groups"}, {"frequency_cm-1": 1065, "symmetry": "E (⊥ c)", "relative_intensity": 0, "raman_active": true, "kinetic_energy": "H 55%, C 37%", "motion": "bends HCO₂ groups"}, {"frequency_cm-1": 1067, "symmetry": "A (∥ c)", "relative_intensity": 0, "raman_active": true, "kinetic_energy": "H 56%, C 37%", "motion": "bends HCO₂ groups"}, {"frequency_cm-1": 1085, "symmetry": "B", "relative_intensity": null, "raman_active": true, "kinetic_energy": "O 57%, S 41%", "motion": "stretches S–O antisymmetrically"}, {"frequency_cm-1": 1093, "symmetry": "E (⊥ c)", "relative_intensity": 83, "raman_active": true, "kinetic_energy": "O 59%, S 41%", "motion": "stretches S–O antisymmetrically"}, {"frequency_cm-1": 1098, "symmetry": "A (∥ c)", "relative_intensity": 42, "raman_active": true, "kinetic_energy": "O 55%, S 43%", "motion": "stretches S–O antisymmetrically"}, {"frequency_cm-1": 1107, "symmetry": "A (∥ c)", "relative_intensity": 13, "raman_active": true, "kinetic_energy": "O 56%, S 42%", "motion": "stretches S–O antisymmetrically"}, {"frequency_cm-1": 1120, "symmetry": "E (⊥ c)", "relative_intensity": 76, "raman_active": true, "kinetic_energy": "O 54%, S 44%", "motion": "stretches S–O antisymmetrically"}, {"frequency_cm-1": 1127, "symmetry": "A (∥ c)", "relative_intensity": 40, "raman_active": true, "kinetic_energy": "O 59%, S 40%", "motion": "stretches S–O antisymmetrically"}, {"frequency_cm-1": 1130, "symmetry": "B", "relative_intensity": null, "raman_active": true, "kinetic_energy": "O 56%, S 43%", "motion": "stretches S–O antisymmetrically"}, {"frequency_cm-1": 1168, "symmetry": "B", "relative_intensity": null, "raman_active": true, "kinetic_energy": "O 57%, S 42%", "motion": "stretches S–O antisymmetrically"}, {"frequency_cm-1": 1177, "symmetry": "E (⊥ c)", "relative_intensity": 26, "raman_active": true, "kinetic_energy": "O 58%, S 41%", "motion": "stretches S–O antisymmetrically"}, {"frequency_cm-1": 1365, "symmetry": "B", "relative_intensity": null, "raman_active": true, "kinetic_energy": "H 71%, O 21%", "motion": "bends HCO₂ groups"}, {"frequency_cm-1": 1367, "symmetry": "E (⊥ c)", "relative_intensity": 20, "raman_active": true, "kinetic_energy": "H 71%, O 21%", "motion": "bends HCO₂ groups"}, {"frequency_cm-1": 1371, "symmetry": "A (∥ c)", "relative_intensity": 0, "raman_active": true, "kinetic_energy": "H 68%, O 22%", "motion": "bends HCO₂ groups"}, {"frequency_cm-1": 1393, "symmetry": "A (∥ c)", "relative_intensity": 5, "raman_active": true, "kinetic_energy": "O 45%, C 34%, H 21%", "motion": "stretches C–O symmetrically"}, {"frequency_cm-1": 1396, "symmetry": "B", "relative_intensity": null, "raman_active": true, "kinetic_energy": "O 48%, C 37%, H 15%", "motion": "stretches C–O symmetrically"}, {"frequency_cm-1": 1397, "symmetry": "E (⊥ c)", "relative_intensity": 3, "raman_active": true, "kinetic_energy": "O 47%, C 36%, H 17%", "motion": "stretches C–O symmetrically"}, {"frequency_cm-1": 1570, "symmetry": "A (∥ c)", "relative_intensity": 0, "raman_active": true, "kinetic_energy": "C 68%, O 24%", "motion": "stretches C–O antisymmetrically"}, {"frequency_cm-1": 1578, "symmetry": "E (⊥ c)", "relative_intensity": 93, "raman_active": true, "kinetic_energy": "C 68%, O 23%", "motion": "stretches C–O antisymmetrically"}, {"frequency_cm-1": 1587, "symmetry": "B", "relative_intensity": null, "raman_active": true, "kinetic_energy": "C 68%, O 23%", "motion": "stretches C–O antisymmetrically"}, {"frequency_cm-1": 1621, "symmetry": "A (∥ c)", "relative_intensity": 15, "raman_active": true, "kinetic_energy": "H 92%", "motion": "bends H₂O groups"}, {"frequency_cm-1": 1637, "symmetry": "E (⊥ c)", "relative_intensity": 3, "raman_active": true, "kinetic_energy": "H 92%", "motion": "bends H₂O groups"}, {"frequency_cm-1": 1641, "symmetry": "B", "relative_intensity": null, "raman_active": true, "kinetic_energy": "H 92%", "motion": "bends H₂O groups"}, {"frequency_cm-1": 3068, "symmetry": "B", "relative_intensity": null, "raman_active": true, "kinetic_energy": "H 92%", "motion": "stretches C–H"}, {"frequency_cm-1": 3069, "symmetry": "E (⊥ c)", "relative_intensity": 0, "raman_active": true, "kinetic_energy": "H 92%", "motion": "stretches C–H"}, {"frequency_cm-1": 3069, "symmetry": "A (∥ c)", "relative_intensity": 2, "raman_active": true, "kinetic_energy": "H 92%", "motion": "stretches C–H"}, {"frequency_cm-1": 3467, "symmetry": "A (∥ c)", "relative_intensity": 8, "raman_active": true, "kinetic_energy": "H 94%", "motion": "stretches O–H"}, {"frequency_cm-1": 3469, "symmetry": "B", "relative_intensity": null, "raman_active": true, "kinetic_energy": "H 95%", "motion": "stretches O–H"}, {"frequency_cm-1": 3469, "symmetry": "E (⊥ c)", "relative_intensity": 100, "raman_active": true, "kinetic_energy": "H 95%", "motion": "stretches O–H"}, {"frequency_cm-1": 3653, "symmetry": "B", "relative_intensity": null, "raman_active": true, "kinetic_energy": "H 94%", "motion": "stretches O–H"}, {"frequency_cm-1": 3654, "symmetry": "A (∥ c)", "relative_intensity": 39, "raman_active": true, "kinetic_energy": "H 94%", "motion": "stretches O–H"}, {"frequency_cm-1": 3658, "symmetry": "E (⊥ c)", "relative_intensity": 15, "raman_active": true, "kinetic_energy": "H 94%", "motion": "stretches O–H"}]}, "structure": {"cell": {"a": 6.938, "c": 11.735}, "sites": [["La", "4a", 0.104, 0.3474, 0], ["H", "4a", -0.0042, 0.8268, 0.9583], ["H", "4a", 0.1768, 0.589, 0.7733], ["H", "4a", 0.3738, 0.5299, 0.8225], ["C", "4a", 0.0829, 0.8363, 0.0361], ["S", "4a", 0.2605, 0.3828, 0.3101], ["O", "4a", 0.0011, 0.8656, 0.3211], ["O", "4a", 0.1348, 0.4685, 0.3971], ["O", "4a", 0.1445, 0.3124, 0.2129], ["O", "4a", 0.1275, 0.6854, 0.0888], ["O", "4a", 0.2161, 0.6369, 0.6096], ["O", "4a", 0.24, 0.5548, 0.8443], ["O", "4a", 0.399, 0.5326, 0.2713]], "relaxed_in": "r²SCAN+rVV10", "starting_structure": "a measured one from the Crystallography Open Database"}, "ground_state": {"method": "r²SCAN+rVV10", "program": "dft", "energy_above_hull_meV_per_atom": 29, "magnetic_order": "none"}, "notes_on_the_results": {"notes": ["The second strongest line, at 1578 cm⁻¹, is 93% as strong as the strongest, so a small error could make them change places.", "The Born charges, as means over directions and each element's atoms, are 4.30 for La, 0.41 for H, 1.55 for C, 3.92 for S and −1.57 for O. A line's dipole needn't follow from the mean Born charges, since their principal values run from −0.08 to 1.19 for H, from 0.34 to 3.12 for C and from −3.30 to −0.57 for O."]}, "run_times": {"this_property": ["r²SCAN+rVV10 finite-difference Γ-point phonons with their ground state (52 atoms, 16 k-points): 13 min on 16 vCPUs (Intel Xeon).", "r²SCAN DFPT permittivity and Born charges with their ground state (52 atoms, 16 k-points, further k-points of its own for the field's response): 30 s on 16 vCPUs (Intel Xeon).", "Together these used 3.6 vCPU-hours."]}}